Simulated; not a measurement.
{"formula": "Pu", "space_group": "Fm-3m", "property": "Bader charges", "method": {"name": "r²SCAN, with Bader's analysis of the density", "program": "our DFT code", "known_error": "In our tests on over 100 crystals, our DFT code's and VASP's mean charges of an element differed by 0.01 e in the median, and by about 0.3 e at most, in perchlorates, where our DFT code's match a calculation with all the electrons."}, "notes": ["A Bader charge is not an oxidation state: in a salt it's usually smaller, and in an alloy it also counts how the atoms share the space.", "Our own script averages the atoms' charges, and gives any maximum of the density on a bond between two like atoms of a non-metal or metalloid to those atoms.", "Electrons between the atoms, as in an electride, count as an atom's unless the density has a maximum there.", "The values leave out spin–orbit coupling.", "The remaining notes are on the crystal's structure and ground state.", "A real form can lie above another if it is made at high pressure or temperature. DFT can also misrank two forms, as r²SCAN puts rutile above anatase, and hcp Co above bcc.", "A partly filled 5f shell has several states in r²SCAN, and a calculation can end in one that is up to 0.1 eV per atom above the lowest, with another gap and another ranking of the magnetic orders. In our tests, r²SCAN's volumes for metals with moments on plutonium ran from 6% too small to 10% too large.", "The ground state's moments on plutonium are the spins alone, without the orbital moments that spin–orbit coupling brings. The real moments on plutonium, and their order, may be quite different, and in many such metals they vanish.", "DFT can miss strong correlation in the 5f bands of plutonium, so the real states at the Fermi level may be quite different.", "r²SCAN can give a metal moments that are too large, or that the real one lacks, and can choose the wrong order."], "caution": "The crystal's structure or ground state is in some doubt; see the notes after the results.", "structure": {"cell": {"a": 4.566}, "sites": [["Pu", "4a", 0, 0, 0]], "relaxed_in": "r²SCAN", "starting_structure": "a measured one from the Crystallography Open Database"}, "values": {"mean_charges_e": {"Pu": 0.0}, "mean_basin_volumes_Å3": {"Pu": 23.8}}, "ground_state": {"method": "r²SCAN", "program": "our DFT code", "energy_above_hull_meV_per_atom": 25, "magnetic_order": "antiferromagnetic"}, "notes_on_the_results": {"notes": ["The remaining notes are on the crystal's structure and ground state.", "The crystal lies 25 meV per atom above another structure of this formula, one from the Materials Project in space group C2/m.", "In its magnetic order, a distortion strains the crystal by up to 2.1%, which is averaged out in the structure that is given.", "Spin–orbit coupling takes the ground state's density of states at the Fermi level from 2.32 to 2.80 per eV per atom. So large a change may come from a sharp peak, and is then unreliable."]}, "run_times": {"this_property": ["Our DFT code, r²SCAN single point with Bader charges (2 atoms, 4,400 k-points, spin-polarised): 21 s on 4 vCPUs (AMD EPYC)."]}}